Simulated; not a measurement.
{"property": "core-level binding energies and their shifts (XPS)", "surface": "dried amorphous SiO₂, with strained, exposed Si and 1.4 free OH per nm²", "species": "benzaldehyde (benzaldehyde), after a reaction on the surface. Its O is bonded to 1 Si of the surface; 1 of its C is bonded to 1 O of the surface. It has gone into one of the slab's bonds. Within the slab 1 Si–O bond opened.", "structure_from": "r²SCAN+rVV10 in our DFT code relaxed it, after a search with a learned potential. That search was for the whole adsorbate and met this product on the way, so other products may lie lower, and the barrier to it wasn't calculated.", "series": ["Core levels of the products of the adsorption of aldehydes and ketones on dried amorphous SiO₂, with strained, exposed Si and 1.4 free OH per nm², changing the groups on the carbonyl", "Core levels of the products of the adsorption of substituted benzenes on dried amorphous SiO₂, with strained, exposed Si and 1.4 free OH per nm², changing the substituent", "Core levels of the products of the adsorption of benzaldehyde on amorphous SiO₂, changing how the surface is ended"], "slab": "The slab was cut from a glass that the learned potential PET-MAD-S 1.6 quenched from the melt, and that r²SCAN+rVV10 relaxed to zero stress. Its lower part is held, and the cut bonds there are capped with H or OH. That potential chose which silanols to condense, and annealed the top, and r²SCAN+rVV10 then chose among several forms. Here its cell has 59 O, 29 Si, 14 H and 7 C in all, on 1.45 nm², which makes 0.69 of the added species per nm². This is one patch of 1.5 nm² of one glass, whose sites differ from each other and from other patches'. It has strained small rings, and hollows about 5 Å deep. Its two silanols are a vicinal pair, with no hydrogen bond. One top Si is strongly flattened, and may be unusually reactive. The clean face is metastable, as a rearranged form of a slab of 95 atoms lies about 2.4 eV lower in r²SCAN+rVV10.", "definition": "A binding energy is the energy that takes one electron out of that atom's core shell, with the other electrons relaxed and the nuclei held, as in the main line of an X-ray photoelectron spectrum (XPS). It counts from the clean face's vacuum level, with the substrate's own lines held where they are on the clean face, as spectra are aligned in practice. A measured spectrum counts from the sample's Fermi level, and so lies several eV lower, so it's the distances between the lines here, the substrate's included, that compare with one. A shift is this line less the other, so that a positive one is a higher binding energy. Its initial-state part is the change in the depth of the shell's Kohn–Sham level without a hole, and its final-state part is the rest, which is negative where the hole is better screened. Satellites, multiplets and vibrations are left out.", "method": "Plane-wave PAW DFT in VASP 6.6.1, in r²SCAN, HSE06 and PBEsol, all on that one structure, with a cutoff of 450 eV, real-space projectors, Gaussian smearing of 0.05 eV, the Γ point, and the Coulomb kernel cut off across the vacuum. The PAW files are O, Si_GW, H and C. Each energy is the difference of two self-consistent total energies, with and without the hole (ΔSCF). The hole is spherical and has no spin, and the rest of the core is frozen. The runs have no spin. The electron leaves the slab. Our own classical correction turns the thin slab, with a hole in every cell, into a thick solid with one hole. It treats the hole as a charge in a layered dielectric (after Komsa and Pasquarello, Phys. Rev. Lett. 110, 095505, 2013), whose permittivity is the slab's own answer to a field in r²SCAN. With a hole the bands' fillings are held, with few or no empty bands, so VASP's warnings of too few bands and of their order are expected. The energy is minimised until a step gains under 3 meV, or for at most 16 steps (twice, if those still gain over 30), in PBEsol from the ground state's orbitals, and then in each other functional from the last one's. That aims at the state which grows out of the ground state, though where the hole pulls an empty level down, electrons can drift into it. Charges are Bader's, from critic2, and count the hole's own. They're only a rough guide to a shift, since a hole makes its atom's basin swell, and the border between two atoms of one element moves easily. So a species' gain of Bader electrons overstates what the hole draws from the slab, most of all where its atom is bonded to the surface. A bond here is a distance within about 0.4 Å of the sum of two covalent radii.", "scale": "The calculation gives only differences, so each functional is made to match one measured line of each element, which no shift depends on: O 1s at 539.9 eV in H2O gas (as given by Ozaki et al., 2016); C 1s at 290.84 eV in CH4 gas (as given by Wang and Chong, 2025); Si 2p3/2 at 107.1 eV in SiH4 gas (our estimate from the 107.3 eV that Ozaki et al., 2016 give for Si 2p, which we take for the doublet's centre).", "known_errors": "Our lab check was on OH, water and small molecules on oxides, half of them on TiO₂. r²SCAN missed 14 measured shifts between two lines of one element in one sample by 0.30 eV on average, or 11% of their mean size (HSE06 by 0.31 eV and PBEsol by 0.29 eV), and by 1.1 at most, and had the right sign in 14 of the 14 of 0.2 eV or more. It missed 4 distances between lines of unlike elements by 0.34 eV on average, or 0.16% (HSE06 by 0.26 eV and PBEsol by 0.53 eV), and by 0.5 at most. That met our own marks. It had no case like this one, with such a species on this sort of substrate, so these values' errors may be larger. On the molecules by which we chose the PAW files, r²SCAN's shifts differed on average from those of all-electron PySCF, whose whole core relaxes, by 0.03 eV for O (2%; 8 molecules; 0.05 eV in the final-state part alone), 0.05 eV for C (1%; 10 molecules; 0.03 eV in the final-state part alone) and 0.18 eV for Si (7%; 6 molecules; 0.11 eV in the final-state part alone). In tests on a few insulators and semiconductors, a line moved by 0.03 eV on average and 0.16 at most with the holes twice as far apart, at the same coverage (21 holes, in PBEsol); by 0.03 eV on average and 0.10 at most with a thicker slab (9 holes, in PBEsol); by 0.01 eV on average and 0.08 at most with a finer k-mesh (15 holes, in PBEsol); by 0.03 eV on average and 0.13 at most with a cutoff of 600 eV and exact projectors (9 holes, in r²SCAN). Between our thin slabs of one compound, the distance of the substrate's own lines from each other varies by up to about 0.4 eV (0.7 in SrTiO₃). No shift of a surface species from a free molecule was checked against measurements, and such a one also has the error of the face's vacuum level. The lines are for this coverage, and include the field of the species in the other cells. In three PBEsol tests outside metals, a quarter of the coverage moved a line by 0.14 to 0.37 eV, or 14 to 27% of the species' change to the vacuum level. A line also depends on its structure: bonds 0.02 Å shorter moved one molecule's Hf 4f by 0.22 eV.", "substrate": {"about": "Its own lines are of a hole on one atom near the clean slab's middle, which is only 5 Å under its outermost atoms, moved by their initial-state shifts to the mean of that element's atoms there.", "binding_energy_eV": {"Si 2p3/2": {"r²SCAN": 108.81, "HSE06": 108.85, "PBEsol": 108.57}, "O 1s": {"r²SCAN": 538.17, "HSE06": 538.16, "PBEsol": 538.18}}, "standard_deviation_of_those_atoms'_levels_in_r²SCAN_eV": {"Si": 0.18, "O": 0.16}, "electronic_permittivity_in_the_slab's_middle_in_r²SCAN": 2.3, "change_of_the_vacuum_level_from_the_clean_face's_in_r²SCAN_eV": 0.08}, "lines": [{"line": "O 1s", "atom": "O1", "which_is": "O in C7H6O, bonded to C, and to Si of the surface", "atoms_like_it_with_itself": 1, "bond_lengths_ang": {"C": [1.4], "surface Si": [1.63]}, "height_over_the_clean_face's_outermost_heavy_atom_ang": 0.1, "binding_energy_eV": {"r²SCAN": 537.97, "HSE06": 537.99, "PBEsol": 538.04}, "shifts": [{"from": "the substrate's own line", "eV": {"r²SCAN": -0.2, "HSE06": -0.17, "PBEsol": -0.13}, "initial-state_part_in_r²SCAN_eV": -0.2, "final-state_part_in_r²SCAN_eV": 0.0}, {"from": "free benzaldehyde's O bonded to C", "eV": {"r²SCAN": 0.57, "HSE06": 0.59, "PBEsol": 0.55}, "initial-state_part_in_r²SCAN_eV": 0.76, "final-state_part_in_r²SCAN_eV": -0.19}], "in_r²SCAN": {"bader_charge_without_and_with_the_hole_e": [-1.38, -0.78], "species'_gain_of_bader_electrons_with_the_hole": 0.24, "correction_for_the_hole's_images_already_included_eV": 2.29}}, {"line": "C 1s", "atom": "C2", "which_is": "C in C7H6O, bonded to H, O and C, and to O of the surface", "atoms_like_it_with_itself": 1, "bond_lengths_ang": {"H": [1.1], "O": [1.4], "C": [1.5], "surface O": [1.44]}, "height_over_the_clean_face's_outermost_heavy_atom_ang": 0.1, "binding_energy_eV": {"r²SCAN": 293.8, "HSE06": 293.94, "PBEsol": 293.72}, "shifts": [{"from": "free benzaldehyde's C bonded to H, O and C", "eV": {"r²SCAN": 0.77, "HSE06": 0.69, "PBEsol": 0.74}, "initial-state_part_in_r²SCAN_eV": 1.5, "final-state_part_in_r²SCAN_eV": -0.73}], "in_r²SCAN": {"bader_charge_without_and_with_the_hole_e": [1.12, -0.04], "species'_gain_of_bader_electrons_with_the_hole": 0.57, "correction_for_the_hole's_images_already_included_eV": 2.32}}, {"line": "C 1s", "atom": "C3", "which_is": "C in C7H6O, bonded to H and 2 C", "atoms_like_it_with_itself": 5, "bond_lengths_ang": {"H": [1.08], "C": [1.39, 1.39]}, "height_over_the_clean_face's_outermost_heavy_atom_ang": 0.9, "binding_energy_eV": {"r²SCAN": 289.76, "HSE06": 289.8, "PBEsol": 289.81}, "shifts": [{"from": "free benzaldehyde's C bonded to H and 2 C (the mean of 5 such atoms, at 290.73 eV in r²SCAN, which lie from 290.63 to 290.79)", "eV": {"r²SCAN": -0.98, "HSE06": -0.97, "PBEsol": -1.0}, "initial-state_part_in_r²SCAN_eV": -0.39, "final-state_part_in_r²SCAN_eV": -0.59}], "in_r²SCAN": {"bader_charge_without_and_with_the_hole_e": [-0.04, -1.24], "species'_gain_of_bader_electrons_with_the_hole": 0.1, "range_of_the_like_atoms'_initial-state_shifts_from_this_one_eV": [-0.08, 0.11], "correction_for_the_hole's_images_already_included_eV": 2.4}}, {"line": "C 1s", "atom": "C4", "which_is": "C in C7H6O, bonded to 3 C", "atoms_like_it_with_itself": 1, "bond_lengths_ang": {"C": [1.39, 1.39, 1.5]}, "height_over_the_clean_face's_outermost_heavy_atom_ang": 0.4, "binding_energy_eV": {"r²SCAN": 289.93, "HSE06": 289.99, "PBEsol": 290.03}, "shifts": [{"from": "free benzaldehyde's C bonded to 3 C", "eV": {"r²SCAN": -0.85, "HSE06": -0.84, "PBEsol": -0.86}, "initial-state_part_in_r²SCAN_eV": -0.12, "final-state_part_in_r²SCAN_eV": -0.73}], "in_r²SCAN": {"bader_charge_without_and_with_the_hole_e": [0.01, -1.21], "species'_gain_of_bader_electrons_with_the_hole": 0.12, "correction_for_the_hole's_images_already_included_eV": 2.38}}, {"line": "Si 2p3/2", "atom": "Si5", "which_is": "surface Si bonded to 3 O, and to O of the species", "atoms_like_it_with_itself": 1, "bond_lengths_ang": {"O": [1.63, 1.64, 1.64], "species O": [1.63]}, "height_over_the_clean_face's_outermost_heavy_atom_ang": -1.0, "binding_energy_eV": {"r²SCAN": 108.69, "HSE06": 108.75, "PBEsol": 108.48}, "shifts": [{"from": "the substrate's own line", "eV": {"r²SCAN": -0.12, "HSE06": -0.1, "PBEsol": -0.09}, "initial-state_part_in_r²SCAN_eV": -0.16, "final-state_part_in_r²SCAN_eV": 0.04}], "in_r²SCAN": {"bader_charge_without_and_with_the_hole_e": [3.22, 3.45], "correction_for_the_hole's_images_already_included_eV": 2.21}}, {"line": "O 1s", "atom": "O6", "which_is": "surface O bonded to Si, and to C of the species", "atoms_like_it_with_itself": 1, "bond_lengths_ang": {"Si": [1.61], "species C": [1.44]}, "height_over_the_clean_face's_outermost_heavy_atom_ang": -1.2, "binding_energy_eV": {"r²SCAN": 537.77, "HSE06": 537.78, "PBEsol": 537.83}, "shifts": [{"from": "the substrate's own line", "eV": {"r²SCAN": -0.4, "HSE06": -0.38, "PBEsol": -0.34}, "initial-state_part_in_r²SCAN_eV": -0.08, "final-state_part_in_r²SCAN_eV": -0.32}], "in_r²SCAN": {"bader_charge_without_and_with_the_hole_e": [-1.39, -0.8], "correction_for_the_hole's_images_already_included_eV": 2.23}}], "agreement_of_the_functionals": {"shifts_whose_sign_they_agree_on": 6, "shifts_whose_sign_they_disagree_on": 0, "other_shifts_within_0.1_eV_of_zero_in_one_or_more": 1, "their_mean_span": "0.05 eV, or 8% of the shifts' mean size"}, "clean_face's_top_atoms'_binding_energies_in_r²SCAN_eV": ["O bonded to H and Si, 0.3 Å deep: 538.64", "Si bonded to 4 O, 1.1 Å deep: 109.34", "O bonded to 2 Si, 1.6 Å deep: 537.91"], "structure": {"about": "In Å, with z along the outward normal. The atoms with lines are numbered, and the rest of the species and the slab's nearest atoms follow.", "cell_ang": [[12.048, 0.0, 0.0], [-0.184, 12.041, 0.0], [0.0, 0.0, 22.0]], "atoms": ["O1 0.00 0.00 0.00", "C2 -0.82 -1.13 0.04", "C3 -4.91 -0.22 0.89", "C4 -2.24 -0.77 0.38", "Si5 1.28 0.00 -1.01", "O6 -0.82 -1.73 -1.27", "C -3.08 -1.77 0.87", "C -4.41 -1.50 1.12", "C -4.07 0.78 0.41", "C -2.73 0.50 0.15", "H -0.41 -1.85 0.76", "H -2.68 -2.77 1.05", "H -5.06 -2.27 1.51", "H -5.95 0.01 1.10", "H -4.47 1.77 0.25", "H -2.07 1.28 -0.21", "Si -0.38 -3.21 -1.73", "O 2.11 1.39 -0.80", "O 0.70 0.07 -2.54", "O 2.19 -1.31 -0.65", "H 4.49 1.58 0.03", "O 5.14 2.29 0.01", "O -1.48 -4.25 -1.08", "O 1.26 -3.40 -1.55", "O -0.63 -3.42 -3.34", "Si 2.68 -2.49 -1.72", "Si 1.85 2.93 -1.27", "Si 1.09 -0.42 -4.02", "O 3.59 -1.39 -2.57", "O 1.40 -2.02 -3.90", "O 0.59 3.49 -0.43", "O -3.52 -3.43 -2.67", "O 7.22 1.63 -3.25", "Si 4.78 3.53 -0.97", "O 1.55 2.99 -2.87", "O 7.45 4.31 -2.23", "Si -2.81 -4.71 -1.94", "O 2.54 0.24 -4.35"]}, "run_times": ["the ground state of a slab in VASP, in PBEsol and then r²SCAN and then HSE06, with its answer to a field (109 atoms): 1,113 s on 16 vCPUs (AMD EPYC).", "a core hole of a slab in VASP, in PBEsol and then r²SCAN and then HSE06, 6 runs (109 atoms): 376 to 835 s each on 16 vCPUs (AMD EPYC, Intel Xeon)."]}